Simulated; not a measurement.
{"formula": "Tl2ScGaCl6", "space_group": "R-3", "property": "Bader charges", "method": {"name": "r²SCAN+rVV10, with Bader's analysis of the density", "program": "our DFT code", "known_error": "In our tests on over 100 crystals, our DFT code's and VASP's mean charges of an element differed by 0.01 e in the median, and by about 0.3 e at most, in perchlorates, where our DFT code's match a calculation with all the electrons."}, "notes": ["A Bader charge is not an oxidation state: in a salt it's usually smaller, and in an alloy it also counts how the atoms share the space.", "Our own script averages the atoms' charges, and gives any maximum of the density on a bond between two like atoms of a non-metal or metalloid to those atoms.", "The values leave out spin–orbit coupling.", "The remaining notes are on the crystal's structure and ground state.", "The gap of a halide in r²SCAN+rVV10 is typically 25 to 35% too narrow, by our tests."], "structure": {"cell": {"a": 7.674, "c": 16.379}, "sites": [["Tl", "6c", 0, 0, 0.2501], ["Sc", "3a", 0, 0, 0], ["Ga", "3b", 0, 0, 0.5], ["Cl", "18f", 0.0448, 0.4351, 0.7539]], "relaxed_in": "r²SCAN+rVV10", "starting_structure": "a calculated one from the Alexandria database"}, "values": {"mean_charges_e": {"Tl": 0.78, "Sc": 2.0, "Ga": 0.77, "Cl": -0.72}, "mean_basin_volumes_Å3": {"Tl": 32.5, "Sc": 9.5, "Ga": 22.2, "Cl": 30.3}}, "ground_state": {"method": "r²SCAN+rVV10", "program": "our DFT code", "energy_above_hull_meV_per_atom": 62, "magnetic_order": "none"}, "notes_on_the_results": {"notes": ["The remaining notes are on the crystal's structure and ground state.", "The crystal's relaxation began in space group R3 with 10 atoms in the primitive cell, and ended within 0.03 Å of the higher symmetry of space group R-3."]}, "run_times": {"this_property": ["Our DFT code, r²SCAN+rVV10 single point with Bader charges (10 atoms, 162 k-points): 72 s on 4 vCPUs (Intel Xeon)."]}}